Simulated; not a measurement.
{"formula": "Ca3LaP3", "space_group": "P2_13", "property": "lattice thermal conductivity", "of": {"temperature_K": 600}, "method": {"name": "the phonons' Boltzmann equation with three-phonon, four-phonon and isotope scattering, and wave-like tunnelling between branches, on forces from r²SCAN", "program": "The DFT code, phono3py 4.13 and FourPhonon 1.3, with our own scripts for the force constants", "known_error": "In our test of r²SCAN near 300 K on 44 crystals that are bonded in three dimensions, it lay typically 13% above single crystals' measured values and 50% above polycrystals', and one in ten was off by a factor of 2."}, "notes": ["The crystal is taken as perfectly ordered, and any mixing of its elements on one kind of site, as in a solid solution, would usually lower the conductivity, and greatly if their masses differ widely.", "The conductivity is a mean over directions, for the perfect lattice as it is at 0 K, whether or not that survives to this temperature.", "The force constants were fitted to the forces in 50 randomly displaced supercells, with Born charges found by perturbation theory with r²SCAN.", "The strongest bonds set the cubic forces' share, which says little of a loosely held atom.", "The carriers' medians are weighted by the heat that each mode carries, and that of the free path needn't be the product of the other two. These medians follow whichever modes still carry the heat, so more scattering can raise them.", "Branches are counted from the lowest at each wavevector.", "The phonons' mesh has 125 wavevectors, and a listed mode's share of the heat is that of all its equivalent wavevectors together. The modes nearest Γ also stand for the longer waves that the mesh misses, so their shares, and those of the lowest frequencies, depend on the mesh.", "Tunnelling between branches is in the conductivity, and is left out of the shares of the heat and of the medians.", "An element's sites are numbered in the order in which the structure lists them.", "Wavevectors q are in the reciprocal axes of the conventional cell.", "The remaining notes are on the crystal's structure and ground state.", "The gap in r²SCAN is typically 20 to 30% too narrow, by our tests."], "structure": {"cell": {"a": 8.844}, "sites": [["Ca", "4a", 0.0648, 0.0648, 0.0648], ["Ca", "4a", 0.5688, 0.5688, 0.5688], ["Ca", "4a", 0.8123, 0.8123, 0.8123], ["La", "4a", 0.3151, 0.3151, 0.3151], ["P", "12b", 0.0002, 0.2501, 0.3761]], "relaxed_in": "r²SCAN", "starting_structure": "a calculated one from the Alexandria database"}, "values": {"conductivity_W_per_m_K": 1.2, "isotopically_pure_conductivity_W_per_m_K": 1.2, "conductivity_in_100_nm_grains_W_per_m_K": 1.1, "frequency_below_which_heat_is_carried_in_100_nm_grains_cm-1": {"50%": 54, "90%": 199}, "percent_of_heat_by_the_lowest_three_branches_in_100_nm_grains": 66, "lattice_thermal_diffusivity_mm2_per_s": 0.71, "isochoric_heat_capacity_MJ_per_m3_K": 1.65, "heat_carriers": {"median_free_path_nm": 9.0, "median_speed_km_per_s": 2.6, "median_lifetime_ps": 2.8, "percent_of_heat_capacity_that_carries_half_the_heat": 0.87}, "frequency_below_which_heat_is_carried_cm-1": {"50%": 53, "90%": 191}, "percent_of_heat_by_frequency_cm-1": {"0 to 25": 16, "25 to 50": 29, "50 to 75": 29, "75 to 100": 7, "100 to 125": 2, "125 to 150": 2, "150 to 175": 2, "175 to 200": 4, "200 to 225": 6, "over 225": 2}, "percent_of_heat_by_branch": {"1": 26, "2": 24, "3": 20, "4": 3, "5": 1, "6": 0, "7 to 84": 26}, "modes_that_carry_the_most_heat": [{"branch": 2, "at": "q = (1/5, 0, 0)", "equivalent_wavevectors": 6, "frequency_cm-1": 21, "speed_km_per_s": 2.7, "lifetime_ps": 18, "percent_of_heat": 8.2}, {"branch": 3, "at": "q = (1/5, 0, 0)", "equivalent_wavevectors": 6, "frequency_cm-1": 43, "speed_km_per_s": 5.3, "lifetime_ps": 4.3, "percent_of_heat": 8.0}, {"branch": 1, "at": "q = (1/5, 0, 0)", "equivalent_wavevectors": 6, "frequency_cm-1": 21, "speed_km_per_s": 2.7, "lifetime_ps": 16, "percent_of_heat": 7.6}, {"branch": 3, "at": "q = (1/5, 1/5, 0)", "equivalent_wavevectors": 12, "frequency_cm-1": 54, "speed_km_per_s": 4.6, "lifetime_ps": 2.9, "percent_of_heat": 6.7}, {"branch": 1, "at": "q = (1/5, 1/5, 0)", "equivalent_wavevectors": 12, "frequency_cm-1": 29, "speed_km_per_s": 2.6, "lifetime_ps": 8.4, "percent_of_heat": 6.2}, {"branch": 2, "at": "q = (1/5, 1/5, 0)", "equivalent_wavevectors": 12, "frequency_cm-1": 38, "speed_km_per_s": 3.3, "lifetime_ps": 4.1, "percent_of_heat": 5.0}, {"branch": 1, "at": "q = (2/5, 1/5, 1/5)", "equivalent_wavevectors": 24, "frequency_cm-1": 54, "speed_km_per_s": 2.6, "lifetime_ps": 2.4, "percent_of_heat": 2.7}, {"branch": 3, "at": "q = (1/5, 1/5, 1/5)", "equivalent_wavevectors": 8, "frequency_cm-1": 63, "speed_km_per_s": 4.1, "lifetime_ps": 2.4, "percent_of_heat": 2.6}], "heat_capacity_weighted_anharmonic_linewidth_percent_of_frequency": 3.7, "cubic_forces_at_classical_thermal_displacements_percent_of_harmonic": 23, "four_phonon_percent_of_heat_carrying_phonons_scattering": 11, "tunnelling_percent_of_conductivity": 30}, "ground_state": {"method": "r²SCAN", "program": "dft", "energy_above_hull_meV_per_atom": 0, "magnetic_order": "none"}, "notes_on_the_results": {"notes": ["The conductivity would be 9% higher without four-phonon scattering, and unchanged in the relaxation-time approximation.", "Our own correction for the longest sound waves, which phono3py's mesh samples poorly, gives 13% of the conductivity.", "The grains' walls are taken to scatter every phonon. The conductivity in grains includes 0.36 W/(m K) of tunnelling, which was calculated again with the walls' scattering added to the modes' widths.", "Tunnelling isn't calculated again for the mean values without four-phonon scattering and with one isotope of each element, but is held at 0.36 W/(m K).", "By the fitted force constants, the lowest optical mode at Γ is 66 cm⁻¹, with 72% of its kinetic energy on La and 19% on Ca (19% on Ca3); and the lowest mode of the waves that double the cell, at X, is 48 cm⁻¹, moving the atoms mostly across the wavevector, with 51% of its kinetic energy on La, 29% on Ca (13% on Ca3) and 20% on P. A mode can be low because its atoms are heavy, so these shares needn't show which atom is held most loosely.", "A separate calculation of its harmonic spectrum, by frozen waves, found no imaginary mode at its own wavevectors."]}, "run_times": {"this_property": ["Drawing of randomly displaced supercells: 2 s on 4 vCPUs (AMD EPYC).", "r²SCAN single point, 54 runs: from 16 s (112 atoms, 2 k-points) to 1.7 min (140 atoms, 2×2×2 k-mesh) on 16 vCPUs, summing to 36 min.", "r²SCAN DFPT permittivity and Born charges with their ground state (28 atoms, 3×3×3 k-mesh, further k-points of its own for the field's response): 25 s on 16 vCPUs (AMD EPYC).", "phono3py and FourPhonon, phonon Boltzmann transport with three-phonon scattering and randomly sampled four-phonon processes, after a fit of force constants to given forces (28 atoms, 125 three-phonon q-points): 2.3 min on 16 vCPUs (AMD EPYC).", "Together these used 10 vCPU-hours."]}}